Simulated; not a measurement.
{"formula": "Li4SeO5", "space_group": "C2/c", "property": "point defect", "of": {"defect": "Na on Li's site", "site": ["Li", "8f", 0.1063, 0.1717, 0.4432]}, "method": {"name": "r²SCAN supercell at one k-point, searched from several starting structures in PBEsol, corrected for its size, and set against HSE06's band edges", "program": "VASP 6.6.1, with our DFT code for the band edges and the permittivity, and pydefect 0.10.1 for the correction"}, "notes": ["O₂ is taken as no richer than at 1000 K and 1 bar, and all else is at 0 K.", "The remaining notes are on the crystal's structure and ground state.", "The gap in r²SCAN is typically 20 to 30% too narrow, by our tests."], "caution": "Some of these results are doubtful; see the notes after them.", "structure": {"cell": {"a": 8.692, "b": 5.725, "c": 7.797, "beta": 98.22}, "sites": [["Li", "8f", 0.1063, 0.1717, 0.4432], ["Li", "8f", 0.1984, 0.3354, 0.1464], ["Se", "4e", 0, 0.6714, 0.25], ["O", "4e", 0, 0.3711, 0.25], ["O", "8f", 0.0889, 0.1785, 0.9265], ["O", "8f", 0.178, 0.3288, 0.6596]], "relaxed_in": "r²SCAN", "starting_structure": "a calculated one from the Materials Project"}, "values": {"host_band_gap_eV": 4.81, "stable_charges": [0], "transition_levels": [], "formation_energy_with_fermi_level_at_valence_band_top_eV": {"0": 0.53, "-2": 10.88}, "formation_energy_with_fermi_level_in_mid_gap_eV": 0.53, "growth_for_these_energies": {"favours_the_defect": "most", "chemical_potentials_from_elements_at_0_K_eV": {"Na": -2.01, "Li": -2.42}, "in_equilibrium_with": ["O₂ gas at 1000 K and 1 bar", "solid Li₂O from the Materials Project", "solid Na₂SeO₃ from the Materials Project"]}}, "ground_state": {"method": "r²SCAN", "program": "our DFT code", "energy_above_hull_meV_per_atom": 0, "magnetic_order": "none"}, "notes_on_the_results": {"notes": ["Charges from +2 to −2 were calculated, in a supercell of 80 atoms whose images lie 9.7 Å apart. There, at one mean-value k-point, away from Γ, VASP relaxed 17 defect structures with PBEsol, and then, with r²SCAN, the best at each charge that the defect held. A relaxation stops, often at its first step in the second functional, once it is predicted to gain under 4 meV more in the first or 8 meV in the second, and that gain is counted. One that runs out of steps may have up to 50 meV left. The size correction (after Kumagai and Oba) uses a static permittivity of 5.8 to 12.8 by axis. Of two sites it is on the one that is lowest at a charge of 0, by 0.31 eV in PBEsol. Its other charges were started only there, and on another site its levels may differ.", "Aligned by the mean electrostatic potential, HSE06's valence-band top lies 0.88 eV below r²SCAN's, and its conduction-band bottom 0.49 eV above r²SCAN's, whose gap is 3.44 eV with the supercell's settings. Unless it is said below, a deep level stays put while those edges move, so its depth changes by that edge's shift.", "No negative state was found to be stable in the gap (though the crossing (0/−2) lies only 0.37 eV inside the conduction band).", "At a charge of 0, it has 5 O at 2.13 to 2.20 Å, where Li had 5 O at 1.93 to 2.14 Å. At a charge of +1 the defect has the localised hole. It is shared by two O, which close from 2.46 to 2.18 Å and hold 58% and 32% of its orbital.", "The following capture's numbers are only for information, and aren't settled, since the energy of one of its two charges isn't. At a charge of +1 the defect can capture an electron from the conduction-band bottom, which frees 3.78 eV. The atoms then move, by 2.0 amu^½ Å in mass-weighted distance, and give 1.64 eV to phonons, so the emission peaks at 2.14 eV. Of that relaxation, 0.47 eV is the correction for the cell's size, mostly for the ions' polarisation beyond it. The motion and its forces are only those within the cell. By the forces that set off that motion, the phonons' mean energy is 74 meV, and so the Huang–Rhys factor is 22. That makes the band 0.82 eV wide at half its height in the cold, and 0.87 eV at 300 K. The two states' parabolas cross 0.70 eV up, which is the classical barrier to capture without light. Any error in HSE06's gap passes into these energies.", "A hole traps itself beside it by 1.03 eV, and in the perfect crystal by 0.94 eV, so the defect hardly binds it, and the energy and levels at a charge of +1 aren't counted.", "These numbers aren't settled, and are only for information. With the Fermi level at the valence-band top, the formation energy came out at 1.43 eV at a charge of +2 and −0.49 eV at +1. A localised carrier's energy is from an orbital of the distorted cell without it, and moves with its band edge from r²SCAN to HSE06. Counted from the valence-band top, the runs put the level (+1/0) at 1.03 eV.", "At a charge of −2, where it isn't stable, the last carriers may be the band's own, which only so small a cell holds near the defect. An electron that might trap itself beside it wasn't sought. Only the nearest neighbours are listed, so longer bonds may be left out. HSE06 often makes so wide a gap too narrow, by a few tenths of an eV or, in the widest, by over 2 eV, so levels may lie further from one edge or both than is given, and one just inside the true gap may be missed. The edges' error also passes into the formation energies of charged states, and of those with a shallow or localised carrier.", "The remaining notes are on the crystal's structure and ground state.", "Learned potentials relaxed some other structures of this formula and put them higher, and DFT didn't calculate them, so one may still be lower."], "on_the_method": {"known_error": "This sort of defect wasn't checked systematically, but donors' levels deeper than 0.1 eV were 0.4 eV from measured ones on average, and anion vacancies' 0.6 eV; formation energies were 0.5 eV off for Schottky and Frenkel pairs, nearly all in halides, and a like calculation of neutral oxygen vacancies was 0.8 eV off."}}, "run_times": {"this_property": ["Our DFT code, r²SCAN single point (20 atoms, 48 k-points): 14 s on 4 vCPUs (Intel Xeon Platinum 8175M).", "Our DFT code, HSE06 single point with band energies (20 atoms, 30 k-points, bands at 2 k-points): 23 s on 16 vCPUs (AMD EPYC).", "Our DFT code, r²SCAN single point with band energies (20 atoms, 108 k-points, bands at 4 k-points): 7 s on 4 vCPUs (AMD EPYC).", "Our DFT code, r²SCAN DFPT Γ-point phonons, permittivity and Born charges with their ground state (20 atoms, 48 k-points, further k-points of its own for the field's response): 25 s on 16 vCPUs (AMD EPYC).", "pydefect, finite-size charge corrections, 21 runs: 2 to 4 s each on 4 vCPUs (AMD EPYC), summing to 55 s.", "Its runs, timed or not, include those on the perfect crystal, and any on an element, but not those behind its hull of competing phases."]}}